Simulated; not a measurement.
{"series": "Displacing an atom A, bonded to 4 A, in crystals A of the diamond structure, with the kick's direction fixed (about 3° off [1 1 1], 3° from pointing at a bonded neighbour)", "what_changes": "the crystal", "about": "These values are gathered from the members' own records, and the series may have further members that aren't given here. A pair of members is compared in the methods that have both. The methods disagree on it if two put it in opposite orders, each by more than any stated margin, and it's otherwise too close to tell if one is within that margin. Signs are counted likewise. A percentage is null where the mean size is within the margin. Agreement between methods doesn't show that they're right.", "quantities": [{"quantity": "the threshold displacement energy for any lasting damage, in eV", "methods_and_checks": [{"for": ["C in C", "Ge in Ge"], "about": "Molecular dynamics in r²SCAN, in VASP, from rest, in cells of about 140 to 200 atoms. The damage may be among any of the crystal's elements, and not only the struck one. In tetrahedral semiconductors this method passed its check against measurements. It sets r²SCAN's least threshold for a vacancy and an interstitial, over 10 to 16 directions, against one study's least threshold for each atom, as measured by irradiation with electrons: Si in Si, 10.4 against 12.9 eV (−19%, Loferski and Rappaport, Phys. Rev. 111, 432 (1958)); Ge in Ge, 9.52 against 14.5 eV (−34%, Loferski and Rappaport, Phys. Rev. 111, 432 (1958)); C in diamond, 31.1 against 35 eV (−11%, Phys. Rev. B 14, 3690 (1976)); C in SiC (3C), 18 against 21 eV (−14%, Limoge, C. R. Physique 9, 370 (2008)); As in GaAs, 10.4 against 10 eV (+4%, Barry et al., IEEE Trans. Nucl. Sci. 37, 1726 (1990)); P in InP, 10.4 against 8 eV (+30%, Massarani and Bourgoin, Phys. Rev. B 34, 2470 (1986)); Ga in GaN, 23.7 against 19 eV (+25%, IEEE Trans. Nucl. Sci. (2002)). The median error is 19%, against a pass mark of 25%. Of the 13 pairs whose measured values differ by a factor of 1.5 or more, 11 are in the right order, against a mark of 80%, and the error in their log ratios is 32% of those ratios' size, against a mark of 50%. Our rule for an empty site was changed after InP's first results had been seen. That is 7 of the 14 atoms that were planned, and the rest were left out for their cost and their little use in chips. Indium in InP wasn't among them, as its two measurements disagree (3 to 4 eV, and 6.7), but our 10.4 eV is at least 55% over both, and with 6.7 the pairs' order would just miss its mark. Our damage may be among any element and has to last only a picosecond or less, whereas a measurement is put down to one element, and sees only defects that last far longer."}, {"for": ["Si in Si"], "about": "Molecular dynamics in r²SCAN, in VASP, from rest, in cells of about 140 to 200 atoms. The damage may be among any of the crystal's elements, and not only the struck one. In this crystal it's read from the last, warm frame, with no relaxation, so the thresholds may be too low. In tetrahedral semiconductors this method passed its check against measurements. It sets r²SCAN's least threshold for a vacancy and an interstitial, over 10 to 16 directions, against one study's least threshold for each atom, as measured by irradiation with electrons: Si in Si, 10.4 against 12.9 eV (−19%, Loferski and Rappaport, Phys. Rev. 111, 432 (1958)); Ge in Ge, 9.52 against 14.5 eV (−34%, Loferski and Rappaport, Phys. Rev. 111, 432 (1958)); C in diamond, 31.1 against 35 eV (−11%, Phys. Rev. B 14, 3690 (1976)); C in SiC (3C), 18 against 21 eV (−14%, Limoge, C. R. Physique 9, 370 (2008)); As in GaAs, 10.4 against 10 eV (+4%, Barry et al., IEEE Trans. Nucl. Sci. 37, 1726 (1990)); P in InP, 10.4 against 8 eV (+30%, Massarani and Bourgoin, Phys. Rev. B 34, 2470 (1986)); Ga in GaN, 23.7 against 19 eV (+25%, IEEE Trans. Nucl. Sci. (2002)). The median error is 19%, against a pass mark of 25%. Of the 13 pairs whose measured values differ by a factor of 1.5 or more, 11 are in the right order, against a mark of 80%, and the error in their log ratios is 32% of those ratios' size, against a mark of 50%. Our rule for an empty site was changed after InP's first results had been seen. That is 7 of the 14 atoms that were planned, and the rest were left out for their cost and their little use in chips. Indium in InP wasn't among them, as its two measurements disagree (3 to 4 eV, and 6.7), but our 10.4 eV is at least 55% over both, and with 6.7 the pairs' order would just miss its mark. Our damage may be among any element and has to last only a picosecond or less, whereas a measurement is put down to one element, and sees only defects that last far longer."}], "members": [{"member": "C in C", "r²SCAN": 34.2}, {"member": "Ge in Ge", "r²SCAN": 11.4}, {"member": "Si in Si", "r²SCAN": 12.5}]}, {"quantity": "the threshold displacement energy for a vacancy and an interstitial, in eV", "methods_and_checks": [{"for": ["C in C", "Ge in Ge"], "about": "Molecular dynamics in r²SCAN, in VASP, from rest, in cells of about 140 to 200 atoms. The damage may be among any of the crystal's elements, and not only the struck one. In tetrahedral semiconductors this method passed its check against measurements. It sets r²SCAN's least threshold for a vacancy and an interstitial, over 10 to 16 directions, against one study's least threshold for each atom, as measured by irradiation with electrons: Si in Si, 10.4 against 12.9 eV (−19%, Loferski and Rappaport, Phys. Rev. 111, 432 (1958)); Ge in Ge, 9.52 against 14.5 eV (−34%, Loferski and Rappaport, Phys. Rev. 111, 432 (1958)); C in diamond, 31.1 against 35 eV (−11%, Phys. Rev. B 14, 3690 (1976)); C in SiC (3C), 18 against 21 eV (−14%, Limoge, C. R. Physique 9, 370 (2008)); As in GaAs, 10.4 against 10 eV (+4%, Barry et al., IEEE Trans. Nucl. Sci. 37, 1726 (1990)); P in InP, 10.4 against 8 eV (+30%, Massarani and Bourgoin, Phys. Rev. B 34, 2470 (1986)); Ga in GaN, 23.7 against 19 eV (+25%, IEEE Trans. Nucl. Sci. (2002)). The median error is 19%, against a pass mark of 25%. Of the 13 pairs whose measured values differ by a factor of 1.5 or more, 11 are in the right order, against a mark of 80%, and the error in their log ratios is 32% of those ratios' size, against a mark of 50%. Our rule for an empty site was changed after InP's first results had been seen. That is 7 of the 14 atoms that were planned, and the rest were left out for their cost and their little use in chips. Indium in InP wasn't among them, as its two measurements disagree (3 to 4 eV, and 6.7), but our 10.4 eV is at least 55% over both, and with 6.7 the pairs' order would just miss its mark. Our damage may be among any element and has to last only a picosecond or less, whereas a measurement is put down to one element, and sees only defects that last far longer."}, {"for": ["Si in Si"], "about": "Molecular dynamics in r²SCAN, in VASP, from rest, in cells of about 140 to 200 atoms. The damage may be among any of the crystal's elements, and not only the struck one. In this crystal it's read from the last, warm frame, with no relaxation, so the thresholds may be too low. In tetrahedral semiconductors this method passed its check against measurements. It sets r²SCAN's least threshold for a vacancy and an interstitial, over 10 to 16 directions, against one study's least threshold for each atom, as measured by irradiation with electrons: Si in Si, 10.4 against 12.9 eV (−19%, Loferski and Rappaport, Phys. Rev. 111, 432 (1958)); Ge in Ge, 9.52 against 14.5 eV (−34%, Loferski and Rappaport, Phys. Rev. 111, 432 (1958)); C in diamond, 31.1 against 35 eV (−11%, Phys. Rev. B 14, 3690 (1976)); C in SiC (3C), 18 against 21 eV (−14%, Limoge, C. R. Physique 9, 370 (2008)); As in GaAs, 10.4 against 10 eV (+4%, Barry et al., IEEE Trans. Nucl. Sci. 37, 1726 (1990)); P in InP, 10.4 against 8 eV (+30%, Massarani and Bourgoin, Phys. Rev. B 34, 2470 (1986)); Ga in GaN, 23.7 against 19 eV (+25%, IEEE Trans. Nucl. Sci. (2002)). The median error is 19%, against a pass mark of 25%. Of the 13 pairs whose measured values differ by a factor of 1.5 or more, 11 are in the right order, against a mark of 80%, and the error in their log ratios is 32% of those ratios' size, against a mark of 50%. Our rule for an empty site was changed after InP's first results had been seen. That is 7 of the 14 atoms that were planned, and the rest were left out for their cost and their little use in chips. Indium in InP wasn't among them, as its two measurements disagree (3 to 4 eV, and 6.7), but our 10.4 eV is at least 55% over both, and with 6.7 the pairs' order would just miss its mark. Our damage may be among any element and has to last only a picosecond or less, whereas a measurement is put down to one element, and sees only defects that last far longer."}], "members": [{"member": "C in C", "r²SCAN": 34.2}, {"member": "Ge in Ge", "r²SCAN": 11.4}, {"member": "Si in Si", "r²SCAN": 12.5}]}, {"quantity": "the energy stored in the relaxed damage that the weakest damaging kick leaves, in eV", "methods_and_checks": ["Single points in VASP, without spin, on the damage that r²SCAN's molecular dynamics left, relaxed in r²SCAN. The members' damage may be of different kinds. These energies haven't been checked against measurements."], "members": [{"member": "C in C", "r²SCAN": 16.64, "PBEsol": 15.93, "RPBE": 16.25, "HSE06": 17.44}, {"member": "Ge in Ge", "r²SCAN": 6.0, "PBEsol": 4.45, "RPBE": 4.44, "HSE06": 6.19}], "agreement": {"margin": 0.2, "all methods": {"on_each_member's_sign": {"agree": 2, "disagree": 0}, "on_each_pair's_order": {"agree": 1, "disagree": 0}}, "PBEsol against r²SCAN": {"on_each_member's_sign": {"agree": 2, "disagree": 0}, "on_each_pair's_order": {"agree": 1, "disagree": 0}, "mean_difference": -1.13, "mean_absolute_difference_as_percent_of_the_mean_size": 10.0, "mean_absolute_difference_in_changes_between_members_as_percent_of_their_mean_size": 7.9}, "RPBE against r²SCAN": {"on_each_member's_sign": {"agree": 2, "disagree": 0}, "on_each_pair's_order": {"agree": 1, "disagree": 0}, "mean_difference": -0.975, "mean_absolute_difference_as_percent_of_the_mean_size": 8.6, "mean_absolute_difference_in_changes_between_members_as_percent_of_their_mean_size": 11.0}, "HSE06 against r²SCAN": {"on_each_member's_sign": {"agree": 2, "disagree": 0}, "on_each_pair's_order": {"agree": 1, "disagree": 0}, "mean_difference": 0.495, "mean_absolute_difference_as_percent_of_the_mean_size": 4.4, "mean_absolute_difference_in_changes_between_members_as_percent_of_their_mean_size": 5.7}}}]}